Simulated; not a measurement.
{"formula": "KGeVTe3", "space_group": "P2_1/m", "property": "refractive index and optical absorption", "method": {"name": "r²SCAN+rVV10 by independent particles, moved to HSE06's gap, without excitons, local fields, phonons or spin–orbit coupling", "program": "dft", "known_error": "We have no test on magnets, and in our tests on 54 other crystals with direct gaps over 1.2 eV, it missed the refractive index measured below the gap by 3% on average."}, "notes": ["In a magnet one shift for all transitions is crude, and those within an ion's own shell, which colour many such crystals, are missing. If p, d or f levels of Te form a band edge, spin–orbit coupling mixes them, which can brighten a weak or forbidden transition, though not one that parity forbids, and can shrink the spread between polarisations.", "HSE06 can open a false gap in a magnetic chalcogenide, pnictide or intermetallic compound of V, Cr, Fe, Co or Ni that is really a metal, or make a real gap far too wide: in one of our tests three times the measured one.", "The onsets share the error of HSE06's gap. In our tests on 44 magnetic insulators of 3d metals, HSE06 missed the measured gap, mostly an edge of absorption, by 0.7 eV on average, and was usually too wide.", "Coordinates of k are in the reciprocal axes of the conventional cell.", "The remaining notes are on the crystal's structure and ground state.", "r²SCAN+rVV10 can choose the wrong magnetic order, or give one to a crystal that really has none."], "caution": "The crystal's structure or ground state is in some doubt; see the notes after the results.", "structure": {"cell": {"a": 8.862, "b": 4.054, "c": 11.078, "beta": 113.97}, "sites": [["K", "2e", 0.0668, 0.25, 0.2782], ["Ge", "2e", 0.4303, 0.25, 0.5483], ["V", "2e", 0.5239, 0.25, 0.1328], ["Te", "2e", 0.2789, 0.25, 0.8942], ["Te", "2e", 0.6486, 0.25, 0.7958], ["Te", "2e", 0.7583, 0.25, 0.411]], "relaxed_in": "r²SCAN+rVV10", "starting_structure": "a calculated one from the Alexandria database"}, "values": {"refractive_index_at_long_wavelengths": 3.52, "electronic_permittivity": 12.7, "refractive_index_at_589_nm": 3.42, "refractive_index_at_589_nm_by_polarisation": {"along b": 3.11, "nearly perpendicular to the bc plane": 3.34, "at 8° from c": 3.8}, "birefringence_at_long_wavelengths": 1.238, "birefringence_at_589_nm": 0.691, "abbe_number": null, "onset_of_direct_absorption_at_1_per_μm_eV": 0.65, "onset_above_band_gap_eV": 0.27, "onset_of_direct_absorption_at_10_per_μm_eV": 1.44, "direct_absorption_at_589_nm_per_μm": 22, "efficiency_of_an_ideal_solar_cell_0.5_μm_thick_by_direct_absorption_percent": 7.4}, "ground_state": {"method": "r²SCAN+rVV10", "program": "dft", "energy_above_hull_meV_per_atom": 48, "magnetic_order": "ferromagnetic"}, "notes_on_the_results": {"notes": ["Every transition is moved up by 0.24 eV, which makes the least direct gap 0.62 eV, as in HSE06. The band gap in HSE06 is 0.38 eV, and without a phonon or the flip of a spin nothing is absorbed between the two.", "The transition across r²SCAN+rVV10's least direct gap, at a point near k = (0.46, 0.12, 0), is weak: its Kane energy 2|p|²/m is 0.05 eV, as a mean over polarisations. The first transition at that point whose mean Kane energy is 1 eV or more lies 0.77 eV higher.", "Some polarisation reaches 1 per μm at 0.63 eV, and at 0.83 eV all of them do, a spread of 0.20 eV. The first polarisation lies at 7° from c and the last perpendicular to the bc plane, 80° apart.", "Up to 8 eV, the mean ε₂, smoothed by 0.1 eV, has peaks of 2.7 at 0.8 eV, 9.3 at 1.6 eV and 12 at 3.5 eV.", "Light of 589 nm lies above the direct gap, so the index there is the real part of a complex one, which we haven't tested and which can change fast with the wavelength. The mean index doesn't rise from 656 nm to 486, where it is 3.45 and 3.28, so it has no Abbe number.", "The mean indices, the absorption, its onsets and the efficiency are from n and k averaged over the three principal polarisations, whose permittivities are the eigenvalues of the complex tensor. The electronic permittivity is the mean of those eigenvalues in the static limit, and so needn't be the mean index squared. At 589 nm the three polarisations have indices of 3.11, 3.34 and 3.80, and coefficients 4πk/λ of 39, 5.1 and 23 per μm. The onsets that are given for single polarisations are for linear ones, which needn't be these. Where the polarisations differ much, a real film or powder can be far from their mean, depending on its grains' size and orientation.", "Sunlight (AM1.5G) offers 67.2 mA/cm² above the band gap of 0.38 eV, of which a film 500 nm thick on a mirror, with no reflection at its front, absorbs 58.8 by direct transitions. With only the radiative loss of a perfect absorber with that gap, a film's efficiency would be 7.4%.", "The remaining notes are on the crystal's structure and ground state.", "Calculated moments can open a gap as narrow as this crystal's in one that is really a metal, as r²SCAN's do in TaSe₂, though a real gap may also be wider."]}, "run_times": {"this_property": ["HSE06 single point with band energies, 6 runs (12 atoms, 18 k-points, spin-polarised): from 36 s (bands at 14 k-points) to 93 s (bands at 15 k-points) on 16 vCPUs, summing to 7.2 min.", "PBEsol+U single point, 2 runs (12 atoms, 12 k-points, spin-polarised): 18 to 21 s each on 4 vCPUs (Intel Xeon).", "PBEsol+U search for the lowest filling of the orbitals (12 atoms, 12 k-points, spin-polarised, light settings): 3.3 min on 4 vCPUs (Intel Xeon).", "r²SCAN+rVV10 single point with independent-particle optics (12 atoms, 120 k-points, 60-point k-mesh for the optics, 160 bands, k·p interpolation between the k-points, spin-polarised): 68 s on 16 vCPUs (Intel Xeon).", "r²SCAN+rVV10 single point with independent-particle optics (12 atoms, 120 k-points, 1 k-point for the optics, 27 empty bands, spin-polarised): 62 s on 16 vCPUs (Intel Xeon).", "Together these used 2.8 vCPU-hours."]}}